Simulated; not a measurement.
{"formula": "Ba3GeO5", "space_group": "R3m", "property": "vacancy", "of": {"defect": "Ba vacancy", "charge": 0}, "method": {"name": "r²SCAN supercell, relaxed in a fixed cell", "program": "dft", "known_error": "In 25 pure metals the vacancy's energy was 0.3 eV from the measured one on average and up to 1.1 eV off, and five vacancies other than O's in compounds with a gap were 0.2 to 1.1 eV too low; no alloy or metallic compound was checked, and of magnetic compounds only two oxides, whose O vacancies were 0.3 and 0.9 eV too high."}, "notes": ["Only the neutral defect was calculated, though in a crystal with a gap a charged one may cost less.", "An element's sites are numbered in the order in which the structure lists them.", "The remaining notes are on the crystal's structure and ground state.", "The gap in r²SCAN is typically 20 to 30% too narrow, by our tests."], "values": {"formation_energy_with_its_atom_put_in_its_element_eV": null, "element_as": null, "change_of_net_moment_muB": null}, "structure": {"cell": {"a": 7.97, "c": 28.651}, "sites": [["Ba", "9b", 0.1569, 0.8431, 0], ["Ba", "9b", 0.1709, 0.8291, 0.7739], ["Ba", "9b", 0.1718, 0.8282, 0.5516], ["Ge", "3a", 0, 0, 0.226], ["Ge", "3a", 0, 0, 0.443], ["Ge", "3a", 0, 0, 0.6618], ["O", "3a", 0, 0, 0.0584], ["O", "3a", 0, 0, 0.288], ["O", "3a", 0, 0, 0.5042], ["O", "3a", 0, 0, 0.6004], ["O", "3a", 0, 0, 0.8185], ["O", "3a", 0, 0, 0.9421], ["O", "9b", 0.1208, 0.8792, 0.6819], ["O", "9b", 0.2122, 0.7878, 0.0898], ["O", "9b", 0.2125, 0.7875, 0.872]], "relaxed_in": "r²SCAN", "starting_structure": "a calculated one from the Materials Project"}, "ground_state": {"method": "r²SCAN", "program": "dft", "energy_above_hull_meV_per_atom": 60, "magnetic_order": "none"}, "notes_on_the_results": {"notes": ["Its energy isn't settled. Of the 54 atoms over 5.2 Å away, it moves 14 by more than the 0.5 Å that is allowed. The largest such move is O's 1.32 Å, so the supercell may be too small for it, or the crystal unstable. The crystal itself has a lower form, into which the defect lets it relax. With the atom put back, the supercell of 81 atoms relaxes to 19 meV per atom under the crystal, or 1.52 eV in all. There O has moved furthest, by 1.08 Å, and to within 0.1 Å the space group is Cm. In a supercell of 81 atoms that repeats every 10.6 Å, the calculation gave 6.42 eV for the vacancy on Ba2, against bcc Ba (space group Im-3m). That is after 1.01 eV was taken off, by an estimate, for electrons or holes that crowd the bands. The vacancy is set against the supercell relaxed without it, which lies 1.52 eV under the undistorted crystal. A lone vacancy's energy in this crystal may be very different, so nothing here counts as a value. A learned potential (PET-OMat) finds the crystal itself ready to distort, as DFT does, so DFT started from the undistorted crystal. There was no general search for other minima, and one may be lower. 12 further starting structures for DFT had a new bond between two of the vacancy's anions. One of those gave the lowest form, though those anions moved apart again. Its lead over the other forms may include the crystal's own gain.", "The remaining notes are on the crystal's structure and ground state.", "The crystal lies 60 meV per atom above another structure of this formula, one from the Materials Project in space group P4/ncc."]}, "run_times": {"this_property": ["The learned potential PET-OMat, relaxations of a supercell with a vacancy (80 atoms, 3 defect positions): 4.1 min on 16 vCPUs (AMD EPYC).", "r²SCAN relaxation in a fixed cell, 20 runs (4 k-points): from 58 s (81 atoms, 10 steps) to 3.0 min (80 atoms, spin-polarised, 11 steps) on 16 vCPUs (AMD EPYC), summing to 32 min.", "r²SCAN single point, 36 runs: from 19 s (80 atoms, 4 k-points, spin-polarised) to 74 s (80 atoms, 12 k-points) on 16 vCPUs (AMD EPYC), summing to 22 min.", "r²SCAN single point, 2 runs (27 atoms): 26 s (12 k-points) and 47 s (36 k-points) on 4 vCPUs (AMD EPYC).", "Together these used 15 vCPU-hours.", "Its runs, timed or not, include those on the perfect crystal, but not any shared ones behind its element's energy."]}}